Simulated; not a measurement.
{"formula": "Y2MgIr", "space_group": "P4/mmm", "property": "plasma frequency and Fermi velocity", "method": {"name": "r²SCAN", "program": "The DFT code and BoltzTraP2 26.3.1", "known_error": "In our tests on 28 metals, its plasma frequencies missed the measured ones by 13% in the median and were mostly too high, most of all in the magnets Fe and FeSn, at 1.7 and 2.6 times the measured."}, "notes": ["BoltzTraP2 interpolated the bands from 495 irreducible k-points. The sums over the Fermi surface are at 300 K, without spin–orbit coupling. The plasma frequency is Drude's, unscreened. All electrons are taken to have one mean free path λ, which isn't calculated. Correlations that make electrons heavier are left out."], "structure": {"cell": {"a": 3.504, "c": 7.816}, "sites": [["Y", "2g", 0, 0, 0.2924], ["Mg", "1c", 0.5, 0.5, 0], ["Ir", "1d", 0.5, 0.5, 0.5]], "relaxed_in": "r²SCAN", "starting_structure": "a calculated one from the Alexandria database"}, "values": {"plasma_frequency_eV": 4.24, "rms_fermi_velocity_1e5_m_per_s": 4.9, "resistivity_times_mean_free_path_1e-16_ohm_m2": 14.5, "lowest_plasma_frequency_eV": 3.24, "highest_plasma_frequency_eV": 4.66, "resistivity_times_mean_free_path_along_best_axis_1e-16_ohm_m2": 12.9, "resistivity_times_mean_free_path_along_worst_axis_1e-16_ohm_m2": 19.5}, "ground_state": {"method": "r²SCAN", "program": "dft", "energy_above_hull_meV_per_atom": 73, "magnetic_order": "none"}, "notes_on_the_results": {"notes": ["The plasma frequency is 4.66 eV in the ab plane and 3.24 along c, with a root mean square of 4.24. On their own k-mesh, these sums have 0.69 states per eV and atom at the Fermi level.", "The resistivity times λ is 12.9 × 10⁻¹⁶ Ω m² in the ab plane and 19.5 along c, with a harmonic mean of 14.5."]}, "run_times": {"this_property": ["r²SCAN single point with band energies, 5 runs (4 atoms, 486 k-points): from 10 s (bands at 84 k-points) to 16 s (bands at 320 k-points) on 4 vCPUs (AMD EPYC), summing to 66 s.", "BoltzTraP2, band interpolation and Boltzmann transport, 3 runs (4 atoms, 4 bands): from 7 s (84 irreducible k-points) to 8 s (495 irreducible k-points) on 4 vCPUs (Intel Xeon), summing to 23 s.", "Together these used 5.9 vCPU-minutes."]}}